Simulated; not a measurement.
{"formula": "SrCuTeF", "space_group": "P4/nmm", "property": "point defect", "of": {"defect": "F on Te's site"}, "method": {"name": "r²SCAN supercell at one k-point, searched from several starting structures in PBEsol, corrected for its size, and set against HSE06's band edges", "program": "VASP 6.6.1, with our DFT code for the band edges and the permittivity, and pydefect 0.10.1 for the correction", "known_error": "This sort of defect wasn't checked systematically, but donors' levels deeper than 0.1 eV were 0.4 eV from measured ones on average, and anion vacancies' 0.6 eV; formation energies were 0.5 eV off for Schottky and Frenkel pairs, nearly all in halides, and a like calculation of neutral oxygen vacancies was 0.8 eV off."}, "notes": ["Charges from +1 to −3 were calculated, in a supercell of 48 atoms whose images lie 9.5 Å apart. There, at one mean-value k-point, away from Γ, VASP relaxed 21 defect structures with PBEsol, and then, with r²SCAN, the best at each charge that the defect held. A relaxation stops, often at its first step in the second functional, once it is predicted to gain under 4 meV more in the first or 8 meV in the second, and that gain is counted. One that runs out of steps may have up to 50 meV left. The size correction (after Kumagai and Oba) uses a static permittivity of 12.1 to 13.1 by axis.", "F₂ is taken as no richer than at 1000 K and 1 bar, and all else is at 0 K.", "The remaining notes are on the crystal's structure and ground state.", "r²SCAN puts Cu's and Ag's filled d levels too high, so such a compound's gap is typically 0.6 to 1.1 eV too narrow, and can close.", "With spin–orbit coupling a gap in r²SCAN is usually too narrow, so it needn't be nearer the real one than the gap without."], "caution": "Some of these results are doubtful; see the notes after them.", "values": {"host_band_gap_eV": 2.54, "stable_charges": [1, -1, -2, -3], "transition_levels": [{"charges": "+1/-1", "above_valence_band_eV": 0.8, "below_conduction_band_eV": 1.75}, {"charges": "-1/-2", "above_valence_band_eV": 2.33, "below_conduction_band_eV": 0.22}, {"charges": "-2/-3", "above_valence_band_eV": 2.46, "below_conduction_band_eV": 0.08}], "formation_energy_with_fermi_level_at_valence_band_top_eV": {"+1": 1.63, "0": 2.85, "-1": 3.23, "-2": 5.55, "-3": 8.02}, "formation_energy_with_fermi_level_in_mid_gap_eV": 1.96, "growth_for_these_energies": {"favours_the_defect": "most", "chemical_potentials_from_elements_at_0_K_eV": {"F": -4.43, "Te": -0.22}, "in_equilibrium_with": ["the phases into which the crystal would decompose, in its place", "elemental Cu", "solid Cu₇Te₄ from OQMD", "solid SrF₂ from the Materials Project", "solid SrTe from the Materials Project"]}, "unpaired_electrons": {"+1": 0, "-1": 0, "-2": 1, "-3": 0}, "capture_of_a_carrier": {"charge_before": 1, "captures": "electron", "zero_phonon_line_eV": 1.32, "relaxation_energy_eV": 0.78, "mean_phonon_energy_meV": 5, "huang_rhys_factor": 166.0, "classical_barrier_to_nonradiative_capture_eV": 0.09, "emission_peak_if_radiative_eV": 0.54, "emission_width_at_300_K_eV": 0.47}}, "structure": {"origin_choice": 2, "cell": {"a": 4.24, "c": 9.206}, "sites": [["Sr", "2c", 0.25, 0.25, 0.3542], ["Cu", "2a", 0.75, 0.25, 0], ["Te", "2c", 0.25, 0.25, 0.8262], ["F", "2b", 0.75, 0.25, 0.5]], "relaxed_in": "r²SCAN", "starting_structure": "a calculated one from the Materials Project"}, "ground_state": {"method": "r²SCAN", "program": "our DFT code", "energy_above_hull_meV_per_atom": 11, "magnetic_order": "none"}, "notes_on_the_results": {"notes": ["Aligned by the mean electrostatic potential, HSE06's valence-band top lies 0.51 eV below r²SCAN's, and its conduction-band bottom 0.20 eV above r²SCAN's, whose gap is 1.84 eV with the supercell's settings. These values leave out spin–orbit coupling, which narrows the ground state's gap by 0.15 eV. Unless it is said below, a deep level stays put while those edges move, so its depth changes by that edge's shift.", "The level (+1/−1) takes more than one electron at once (negative U), and there the charge 0 lies 0.43 eV higher.", "At a charge of +1, it has 5 Sr at 2.54 to 3.35 Å and 4 F at 2.58 to 3.01 Å, where Te had 4 Cu at 2.66 Å and 4 Sr at 3.43 Å (of which 4 Cu are now 4.06 to 4.69 Å away), and lies 1.4 Å off the site, and 4 Cu atoms have moved 0.7 to 0.8 Å away from the defect's site. At a charge of −1, it has 4 F at 2.53 to 2.82 Å and 5 Sr at 2.56 to 3.16 Å, where Te had 4 Cu at 2.66 Å and 4 Sr at 3.43 Å (of which 4 Cu are now 3.44 to 3.79 Å away), and lies 1.7 Å off the site, and 2 Cu atoms have moved 0.9 Å towards the defect's site. At a charge of −2, with one unpaired electron and 56% of the atoms' spin on four Cu, it has 5 Sr at 2.50 to 3.26 Å and 4 F at 2.51 to 2.78 Å, where Te had 4 Cu at 2.66 Å and 4 Sr at 3.43 Å (of which 4 Cu are now 3.20 to 3.85 Å away), and lies 1.8 Å off the site, and one Cu atom has moved 1.3 Å towards the defect's site. At a charge of −3, it has 5 Sr at 2.41 to 3.24 Å, 4 F at 2.47 to 2.78 Å and 1 Cu at 2.91 Å, where Te had 4 Cu at 2.66 Å and 4 Sr at 3.43 Å (of which 3 Cu are now 2.99 to 3.84 Å away), and lies 1.9 Å off the site, and 2 Cu atoms have moved 1.2 to 1.3 Å towards the defect's site.", "These energies put the crystal 11 meV per atom above its competing phases of other formulas, which is within the functional's error, so it is taken as level with them, which narrows the chemical potentials' range or fixes them.", "At a charge of +1 the defect can capture an electron from the conduction-band bottom, which frees 1.32 eV. The atoms then move, by 18.8 amu^½ Å in mass-weighted distance, and give 0.78 eV to phonons, so the emission peaks at 0.54 eV. Of that relaxation, 0.15 eV is the correction for the cell's size, mostly for the ions' polarisation beyond it. The motion and its forces are only those within the cell. By the forces that set off that motion, the phonons' mean energy is 5 meV, and so the Huang–Rhys factor is 166. That makes the band 0.14 eV wide at half its height in the cold, and 0.47 eV at 300 K. The two states' parabolas cross 0.09 eV up, which is the classical barrier to capture without light. Any error in HSE06's gap passes into these energies. This capture is at the level (+1/0), 1.22 eV above the valence-band top and 1.32 eV below the conduction-band bottom. That isn't among the levels above, since the state at a charge of 0 misses being stable by 0.43 eV where it comes nearest. In that state, with one unpaired electron, it has 4 F at 2.56 to 2.85 Å and 5 Sr at 2.62 to 3.19 Å, where Te had 4 Cu at 2.66 Å and 4 Sr at 3.43 Å (of which 4 Cu are now 3.52 to 3.76 Å away), and lies 1.6 Å off the site. Stiff modes rule the phonons' mean energy, so the Huang–Rhys factor is a lower bound. In our tests in GaN, this method's emission peaks were 0.15 to 0.9 eV too low.", "That near the conduction-band bottom, and at so high a charge, (−1/−2) and (−2/−3) may not lie in the gap at all, given the error of the correction for the cell's size.", "The size correction reaches 2.2 eV, so the energy at a charge of −3 is less sure. The level (−2/−3) lies inside r²SCAN's own conduction band, and would leave the gap if it moved with that edge to HSE06's. The charge −2 is stable by only 0.07 eV, which is within this method's error, so it may not be stable at all. Only the nearest neighbours are listed, so longer bonds may be left out. HSE06 often makes so wide a gap too narrow, by a few tenths of an eV or, in the widest, by over 2 eV, so levels may lie further from one edge or both than is given, and one just inside the true gap may be missed. The edges' error also passes into the formation energies of charged states, and of those with a shallow or localised carrier."]}, "run_times": {"this_property": ["Our DFT code, r²SCAN single point (8 atoms, 64 k-points): 6 s on 4 vCPUs (AMD EPYC).", "Our DFT code, HSE06 single point (8 atoms, 64 k-points): 17 s on 16 vCPUs (AMD EPYC).", "Our DFT code, r²SCAN single point with band energies (8 atoms, 128 k-points, bands at 4 k-points): 9 s on 4 vCPUs (AMD EPYC).", "Our DFT code, r²SCAN DFPT Γ-point phonons, permittivity and Born charges with their ground state (8 atoms, 100 k-points, further k-points of its own for the field's response): 28 s on 16 vCPUs (AMD EPYC).", "pydefect, finite-size charge corrections, 23 runs: 2 to 4 s each on 4 vCPUs (AMD EPYC), summing to 60 s.", "Its runs, timed or not, include those on the perfect crystal, and any on an element, but not those behind its hull of competing phases."]}}